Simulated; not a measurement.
{"step": "Si–Si + H₂ → Si–H + H–Si", "site": "a vacancy of O", "place": "1.1 Å into the Si from interface 1, Si(001) under nitrided SiO₂", "stack": "nitrided SiO₂ on Si(001)", "series": ["the step Si–Si + H₂ → Si–H + H–Si, at the O vacancy of amorphous SiO₂ in a stack of nitrided SiO₂ on Si(001), by its depth at interface 1, Si(001) under nitrided SiO₂"], "model": "The clean cell has 262 atoms and is 12.2 × 12.2 Å in the plane. It repeats 18 Å of Si and 12 Å of amorphous SiO₂, with no vacuum. In the plane the Si has r²SCAN's lattice constant (a = 5.444 Å). The film is one small, fully bonded network of about 2.3 g/cm³, which stands in for the glass. It has six N atoms near interface 1 and three near interface 2, but its band edges and permittivity are taken as the pure oxide's. The channel's atoms with one, two and three bonds to O or N number 4, 4 and 2 at interface 1, and 4, 6 and 1 at interface 2. The cell is one of 48 networks that were annealed by switching bonds under a model of springs, with five H atoms on chosen sorts of site. The learned potential PET-MAD relaxed the lowest, and r²SCAN chose among eight for a low energy, a clean gap, a small field in the channel and a usual density. The cell was aged until 47 anneals and pushes with PET-MAD proposed nothing that r²SCAN put 0.01 eV lower. r²SCAN then relaxed its atoms and its period. A real interface has many local structures, and this is only one.", "method": "Plane-wave PAW DFT in our DFT code, with waves that fade out about a cutoff of 510 eV and end at 561, the one k-point (¼, ¼, ¼) and 0.01 eV of Gaussian smearing. A model of springs sketched routes for this step, with its possible partners and the sides from which they meet. A learned potential followed those, and proposed 2 routes. The meta-GGA r²SCAN took a single point at each one's top, and relaxed the ends of each, with all atoms free in a fixed lattice. It ran a climbing-image nudged elastic band of five inner images on 2 of them, and the one with about the lowest top is given, with a preference for the named bonds and for low ends. The screened hybrid HSE06 then relaxed that route's ends and band again. The values in the double range-separated hybrid HISS are single points on HSE06's structures. The values in r²SCAN+rVV10 and the GGA RPBE are single points on r²SCAN's structures. The periodic images of each stage's fitted dipole are removed by this study's own model of layered dielectrics. Every functional's start, top and end were solved with a search for lower electronic states. This is one step at one site of one model, and another mechanism can be lower. The energies have no vibrations, tunnelling or temperature.", "known_errors": "Against 10 measured activation energies of H₂'s reaction with dangling bonds and of the H's loss, with zero-point terms, HSE06 was 0.35 eV off on average (16% of their size). That missed our marks, but beat predicting no change between like cases. The others' mean misses were: HISS 0.36 eV (17%), r²SCAN 0.39 eV (18%). At the Si and Ge of a channel, its barriers counted from H₂ in the gas were on average 0.33 eV too low (21%), and its energies to free an H atom 0.48 eV too high (18%). Some of the measured barriers count from H₂ dissolved in the oxide, which could move that first error by 0.1 eV (6%) either way. Those are all in Si, SiGe, SiC or SiO₂, and no other material's, passivant's or step's energy was checked. In 162 cases drawn at random, a wider search from another seed found a top over 0.1 eV lower in r²SCAN for 11, by up to 1.05 eV (65% of its barrier). In 124 cases, VASP's r²SCAN barrier on the same structures differed by 0.01 eV on average (0.9%). A site alone was relaxed once from the clean stack's structure, with no search for lower forms. ", "conventions": "The reaction energy is the end's less the start's. Each is this route's own local minimum, with the reactants or the products side by side, and their lowest form can lie well under it. Atoms keep their numbers in the clean stack, but for added ones and the site's own H, which follow those, and z runs across the layers. Each near atom is given in one periodic image, so a bond may cross the cell's edge. An IAO charge is an atom's charge in our DFT code's intrinsic atomic orbitals.", "bonds_in_HSE06": {"broken": ["Si122–Si125", "H263–H264"], "formed": ["Si122–H263", "Si125–H264"]}, "barrier_eV": {"HSE06": 1.88, "HISS": 2.02, "r²SCAN": 1.8, "r²SCAN+rVV10": 1.81, "RPBE": 1.8}, "reverse_barrier_eV": {"HSE06": 1.72, "HISS": 1.99, "r²SCAN": 1.61, "r²SCAN+rVV10": 1.58, "RPBE": 1.44}, "reaction_energy_eV": {"HSE06": 0.16, "HISS": 0.04, "r²SCAN": 0.2, "r²SCAN+rVV10": 0.23, "RPBE": 0.36}, "eV over the neutral site alone and H₂ in the gas": {"start": {"HSE06": 0.61, "HISS": 0.57, "r²SCAN": 0.55, "r²SCAN+rVV10": 0.45, "RPBE": 0.91}, "top": {"HSE06": 2.49, "HISS": 2.59, "r²SCAN": 2.36, "r²SCAN+rVV10": 2.26, "RPBE": 2.71}, "end": {"HSE06": 0.77, "HISS": 0.6, "r²SCAN": 0.75, "r²SCAN+rVV10": 0.69, "RPBE": 1.27}}, "agreement_of_the_functionals": {"spread_of_the_barrier": "0.22 eV, or 12% of HSE06's barrier", "all_give_the_reaction_energy_one_sign": true}, "paths": {"HSE06": {"distance_along_it_angstrom": [0.0, 0.71, 1.57, 2.33, 3.18, 3.97, 4.78], "uncorrected_energy_eV": [0.0, 0.09, 0.68, 1.88, 0.73, 0.26, 0.16], "lengths_angstrom": {"Si122–Si125": [2.55, 2.58, 2.79, 3.08, 3.41, 3.59, 3.66], "Si122–H263": [2.55, 2.36, 2.09, 1.78, 1.49, 1.47, 1.47], "Si125–H264": [2.51, 2.57, 2.27, 1.75, 1.53, 1.49, 1.48], "H263–H264": [0.75, 0.75, 0.76, 1.1, 1.77, 1.89, 1.84]}}, "r²SCAN": {"distance_along_it_angstrom": [0.0, 0.77, 1.52, 2.37, 3.08, 3.87, 4.72], "uncorrected_energy_eV": [0.0, 0.11, 0.57, 1.8, 0.85, 0.32, 0.2], "lengths_angstrom": {"Si122–Si125": [2.56, 2.6, 2.79, 3.08, 3.34, 3.53, 3.67], "Si122–H263": [2.57, 2.33, 2.13, 1.79, 1.52, 1.48, 1.47], "Si125–H264": [2.52, 2.7, 2.38, 1.76, 1.54, 1.5, 1.48], "H263–H264": [0.74, 0.74, 0.76, 1.1, 1.69, 1.9, 1.85]}}}, "hydrogen's_vibrations_in_r²SCAN": {"moving_atoms_with_all_others_held": ["H263", "H264"], "harmonic_modes_per_cm": {"start": [376, 452, 458, 528, 756, 4350], "top": ["1203i", 662, 922, 998, 1364, 1616], "end": [579, 796, 880, 928, 2169, 2234], "H₂ in the gas": [4437]}, "zero_point_energy_to_add_eV": {"barrier": {"H": -0.084, "D": -0.06}, "top_over_H₂_in_the_gas": {"H": 0.07, "D": 0.05}, "reverse_barrier": {"H": -0.125, "D": -0.089}, "reaction_energy": {"H": 0.041, "D": 0.029}}}, "rates": {"about": "Estimates as (kT/h) exp(−barrier/kT), with any zero-point term above, and with no entropy or tunnelling. They are for atoms that already lie as at that end, so the supply of a reactant isn't in them. A barrier under 0.15 eV has none, nor has a path with no top between its ends, or an end that is held or that lies over a dip. The isotope ratio is from the harmonic partition functions of the modes above. An error of 0.1 eV is a factor of 18 at 125 °C, and of 6 at 400 °C.", "forward at 125 °C": {"log10_per_second": {"HSE06": -9.8, "HISS": -11.6, "r²SCAN": -8.8, "r²SCAN+rVV10": -8.9, "RPBE": -8.8}, "spread_in_decades": 2.8, "rate_over_that_with_D_for_every_moving_H": 3.3}, "forward at 400 °C": {"log10_per_second": {"HSE06": -0.3, "HISS": -1.3, "r²SCAN": 0.3, "r²SCAN+rVV10": 0.2, "RPBE": 0.3}, "spread_in_decades": 1.6, "rate_over_that_with_D_for_every_moving_H": 2.5}, "reverse at 125 °C": {"log10_per_second": {"HSE06": -7.3, "HISS": -10.7, "r²SCAN": -5.9, "r²SCAN+rVV10": -5.5, "RPBE": -3.7}, "spread_in_decades": 7.0, "rate_over_that_with_D_for_every_moving_H": 3.2}, "reverse at 400 °C": {"log10_per_second": {"HSE06": 1.2, "HISS": -0.8, "r²SCAN": 2.0, "r²SCAN+rVV10": 2.3, "RPBE": 3.3}, "spread_in_decades": 4.1, "rate_over_that_with_D_for_every_moving_H": 2.1}}, "electrons_in_HSE06": {"gap of Si, eV": 1.13, "start": {"iao_charges": {"H263": 0.04, "H264": -0.02, "Si125": 0.56, "Si122": 0.39}}, "top": {"iao_charges": {"H263": 0.02, "H264": -0.18, "Si125": 0.78, "Si122": 0.37}, "localised orbitals over the valence edge of Si": [{"eV": -0.19, "spin": "both", "filling": 1.0, "largest_shares": {"H264": 0.07, "Si115": 0.06, "Si122": 0.05, "Si125": 0.05}}]}, "end": {"iao_charges": {"H263": -0.13, "H264": -0.15, "Si125": 0.69, "Si122": 0.55}}}, "ends_in_HSE06": {"start": [{"atom": "H263", "bonds_angstrom": {"H264": 0.746}}, {"atom": "H264", "bonds_angstrom": {"H263": 0.746}}, {"atom": "Si125", "bonds_angstrom": {"O234": 1.647, "Si115": 2.368, "Si114": 2.392, "Si122": 2.553}, "bond_angles_degrees": [104.9, 107.0, 109.1, 109.6, 112.5, 113.5]}, {"atom": "Si122", "bonds_angstrom": {"N137": 1.803, "Si116": 2.39, "Si111": 2.4, "Si125": 2.553}, "bond_angles_degrees": [100.1, 103.7, 111.0, 112.4, 112.5, 116.4]}], "end": [{"atom": "H263", "bonds_angstrom": {"Si122": 1.472}}, {"atom": "H264", "bonds_angstrom": {"Si125": 1.476}}, {"atom": "Si125", "bonds_angstrom": {"H264": 1.476, "O234": 1.644, "Si114": 2.297, "Si115": 2.39}, "bond_angles_degrees": [85.9, 101.8, 110.2, 114.3, 116.7, 124.4]}, {"atom": "Si122", "bonds_angstrom": {"H263": 1.472, "N137": 1.754, "Si116": 2.339, "Si111": 2.423}, "bond_angles_degrees": [86.4, 97.9, 114.5, 114.6, 114.6, 123.1]}]}, "near_atoms_in_HSE06_angstrom": {"start": {"H264": [-0.6, 0.49, 0.24], "H263": [-0.58, 0.95, 0.83], "Si125": [1.66, -0.03, -0.76], "O234": [1.75, -0.71, 0.74], "O235": [-1.81, -1.49, 0.58], "Si114": [0.1, -1.32, -2.03], "Si163": [1.35, -0.58, 2.3], "Si158": [-1.63, -1.09, 2.13], "O191": [-0.1, -1.26, 2.61], "Si122": [0.87, 2.4, -0.67], "O250": [1.27, 0.99, 2.68], "O189": [-2.07, 0.46, 2.35], "Si121": [-1.54, -2.42, -0.73], "Si111": [-1.2, 2.22, -1.86], "N137": [0.62, 3.1, 0.97], "Si102": [-0.64, 0.46, -3.35], "Si172": [1.68, 2.49, 2.21], "Si130": [-3.21, 1.79, -0.58], "Si131": [-3.44, 1.16, 1.79], "Si115": [3.68, -0.14, -1.97], "O201": [3.15, 2.41, 1.59], "Si150": [-0.44, 4.44, 1.3], "O195": [-2.0, 4.14, 0.91], "Si116": [2.54, 3.58, -1.91], "Si105": [3.16, 1.74, -3.32], "O207": [4.82, 2.22, -0.44], "Si162": [4.62, 2.81, 1.07], "O212": [-0.07, 5.79, 0.48]}, "top, those over 0.1 Å from the start": {"H264": [0.0, 0.0, 0.0], "H263": [0.55, 0.91, -0.29], "Si125": [1.55, -0.36, -0.72], "O234": [1.97, -0.93, 0.76], "Si114": [0.03, -1.43, -2.11], "O191": [-0.06, -1.29, 2.51], "Si122": [0.82, 2.62, -0.7], "O250": [1.28, 0.95, 2.49], "O189": [-1.98, 0.52, 2.2], "N137": [0.61, 3.21, 0.97]}, "end, those over 0.1 Å from the start": {"H264": [0.64, 0.35, -0.56], "H263": [1.82, 1.74, -0.36], "Si125": [1.61, -0.74, -0.77], "O234": [1.85, -1.28, 0.76], "O235": [-1.68, -1.36, 0.44], "Si114": [0.06, -1.61, -2.23], "Si163": [1.39, -0.7, 2.22], "Si158": [-1.59, -1.03, 2.02], "Si122": [0.88, 2.84, -0.63], "O250": [1.29, 0.92, 2.26], "O189": [-2.01, 0.53, 2.22], "N137": [0.62, 3.36, 1.02], "Si102": [-0.56, 0.41, -3.3], "O201": [3.17, 2.56, 1.69], "Si150": [-0.48, 4.61, 1.41], "O195": [-2.0, 4.24, 0.95], "Si116": [2.56, 3.74, -2.0], "O212": [-0.13, 5.96, 0.59]}}, "other_routes_in_r²SCAN": ["Its top lies 0.01 eV over the given one's."], "run_times": ["r²SCAN relaxation in our DFT code (262 atoms): 54 s on 16 vCPUs (AMD EPYC).", "r²SCAN single point with a search for lower states in our DFT code, 5 runs (261 to 263 atoms): 115 to 229 s each on 16 vCPUs (AMD EPYC, Intel Xeon).", "sketches of the reaction's routes from a model of springs: 4 s on 2 vCPUs (Intel Xeon).", "searches for saddles and their ends with a learned potential, and not DFT (263 atoms): 22 s on one shared H100.", "r²SCAN single point in our DFT code, 2 runs (263 atoms): 42 to 117 s each on 16 vCPUs (AMD EPYC).", "r²SCAN relaxation of a reaction's end in our DFT code, 5 runs (261 to 263 atoms): 72 to 313 s each on 16 vCPUs (AMD EPYC, AMD EPYC 9755, Intel Xeon).", "r²SCAN elastic band in our DFT code, 2 runs (263 atoms): 1,108 to 1,261 s each on 16 vCPUs (Intel Xeon).", "HSE06 relaxation in our DFT code (262 atoms): 19 s on one H200.", "HSE06 single point with a search for lower states in our DFT code (262 atoms): 33 s on one H200.", "HSE06 relaxation of a reaction's end in our DFT code, 2 runs (263 atoms): 239 to 648 s each on 16 vCPUs (AMD EPYC, Intel Xeon).", "HSE06 elastic band in our DFT code (263 atoms): 3,253 s on 32 vCPUs (Intel Xeon).", "HSE06 single point with a search for lower states in our DFT code, 4 runs (261 to 263 atoms): 38 to 46 s each on one H100.", "HSE06 relaxation of a reaction's end in our DFT code (261 atoms): 16 s on one H100.", "HISS single point with a search for lower states in our DFT code, 4 runs (261 to 263 atoms): 50 to 63 s each on one H100.", "HISS single point with a search for lower states in our DFT code (262 atoms): 62 s on one H200.", "RPBE single point with a search for lower states in our DFT code, 5 runs (261 to 263 atoms): 86 to 219 s each on 16 vCPUs (AMD EPYC, Intel Xeon).", "r²SCAN+rVV10 single point with a search for lower states in our DFT code, 5 runs (261 to 263 atoms): 92 to 329 s each on 16 vCPUs (AMD EPYC, Intel Xeon).", "r²SCAN displacements of hydrogen in our DFT code, 3 runs (263 atoms): 406 to 895 s each on 16 vCPUs (Intel Xeon)."]}